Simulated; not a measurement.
{"formula": "Nd5Ga3", "space_group": "I4/mcm", "property": "surface energy and work function", "of": {"face": "(1 1 0)", "terminations": ["half a plane of Ga, with 2 Nd at 0.65 Å beneath it as cut", "half a plane of Ga, with Nd4Ga2 at 1.29 Å beneath it as cut"]}, "method": {"name": "r²SCAN on a slab", "program": "our DFT code", "known_error": "In our r²SCAN tests on four faces of Fe and Ni, work functions were 0.25 to 1.0 eV too low, and Fe's mean surface energy matched measurement; other magnets' are untested."}, "notes": ["The slab was started in the crystal's magnetic order, and no other was tried at the face.", "The surface stress is rough: in our test on one face of a metal, it went from 0.8 to 1.9 N/m with the mesh and the thickness.", "The cut leaves half of one plane on each side, and a face that ends in a whole plane can have very different values.", "The cut breaks 17.2 Nd–Ga (3.16 to 3.26 Å), 12.3 Nd–Nd (3.63 to 4.04 Å) and 0.6 Ga–Ga (2.59 Å) bonds per nm², for the two new faces together.", "The slab's two sides differ, so its energy and stress are their means, and any pair of numbers is in the order of the terminations.", "The slab is bare and stoichiometric. A learned potential (PET-OMat) chose its cut and starting positions, from which r²SCAN relaxed it, with its middle held. A reconstruction may have been missed, and no other thickness was tried.", "The remaining notes are on the crystal's structure and ground state.", "Nd is calculated as trivalent, with its 4f electrons held in the core, so their moment and levels are left out. Its PAW file is pslibrary's, regenerated with an added f projector that was set by agreement with VASP."], "caution": "Some of these results are doubtful; see the notes after them.", "structure": {"cell": {"a": 7.877, "c": 14.591}, "sites": [["Nd", "4c", 0, 0, 0], ["Nd", "16l", 0.1747, 0.6747, 0.1486], ["Ga", "4a", 0, 0, 0.25], ["Ga", "8h", 0.3839, 0.8839, 0]], "relaxed_in": "r²SCAN", "starting_structure": "a calculated one from the Materials Project", "slab": {"atoms": 64, "thickness_A": 11.1, "surface_cell": {"a": 9.18, "b": 18.23, "gamma": 103.8}}}, "values": {"mean_surface_energy_J_per_m2": 1.09, "work_function_eV": [3.36, 3.35], "mean_tensile_surface_stress_averaged_over_directions_N_per_m": 0.7, "outer_atoms_move_out_from_slab_middle_A": [{"Ga": -0.21}, {"Ga": -0.15}]}, "ground_state": {"method": "r²SCAN", "program": "our DFT code", "energy_above_hull_meV_per_atom": 14, "magnetic_order_without_4f_moments": "ferromagnetic", "kind_of_order_is_decided_in_this_method": false}, "notes_on_the_results": {"notes": ["Those differ slightly, which adds to the error of any difference between the runs, and can by itself fail a check.", "Another cut of this face gives 1.08 J/m², as the mean of its two sides.", "The remaining notes are on the crystal's structure and ground state.", "The crystal lies 14 meV per atom above another structure of this formula, one built by analogy with a form of Pr₅Ga₃, in space group P4/ncc.", "The magnetic order is undecided, since the lowest states are too close to rank with confidence. DFT often gives a metal weak moments, outside its 4f shells, that the real one lacks, so this one's may not be real. In the real crystal, ordered 4f spins can induce such weak moments, and set their order."]}, "run_times": {"this_property": ["The learned potential PET-OMat, first guess at the structure, which DFT may not use (16 atoms): 7 s on 4 vCPUs (AMD EPYC).", "The learned potential PET-OMat, screening and relaxations of candidate slabs, 3 runs (at most 96 atoms): from 85 s (1 face) to 3.6 min (13 faces) on 16 vCPUs, summing to 6.6 min.", "Our DFT code, r²SCAN relaxation in a fixed cell, with its SCF unconverged (32 atoms, 25 k-points, spin-polarised, cell with vacuum): 9.1 min on 16 vCPUs (AMD EPYC).", "Our DFT code, r²SCAN relaxation in a fixed cell (32 atoms, 25 k-points, spin-polarised, cell with vacuum, 5 steps): 53 min on 32 vCPUs (AMD EPYC).", "Our DFT code, r²SCAN single point (32 atoms, 49 k-points, spin-polarised, cell with vacuum): 10 min on 16 vCPUs (AMD EPYC).", "Our DFT code, r²SCAN single point, 10 runs (spin-polarised): from 3.2 min (16 atoms, 441 k-points) to 16 min (64 atoms, 18 k-points, cell with vacuum) on 16 vCPUs (AMD EPYC), summing to 82 min.", "Our DFT code, r²SCAN relaxation in a fixed cell, 6 runs (spin-polarised, cell with vacuum): from 1.8 min (32 atoms, 25 k-points, 6 steps) to 14 min (64 atoms, 12 k-points, 7 steps) on 16 vCPUs (AMD EPYC), summing to 40 min.", "Together these used 68 vCPU-hours.", "These runs were for 6 cuts of its faces together."]}}